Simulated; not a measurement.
{"formula": "DyRhIn5", "space_group": "P4/mmm", "property": "optical response and colour of a metal", "method": {"name": "r²SCAN", "program": "our DFT code", "known_error": "In our tests on 21 metals, its reflectance near 633 nm missed the measured one by 4 percentage points in the median, but by 19 to 28 in copper, TiN and AuAl₂, and in an earlier test by 38 in VN."}, "notes": ["The spectrum is that of independent particles, without local fields or spin–orbit coupling. The free electrons' damping isn't calculated, but taken as 0.1 eV. The transitions between bands are smeared by 0.1 eV, and their lifetimes, which would smooth peaks and dips, are left out.", "A reflectance is a flat surface's at normal incidence, and the colour is that of its mirror reflection in daylight. They and ε are means over polarisations. The film is free-standing and has that mean ε, and the sunlight is AM1.5G. The sphere is far smaller than the wavelength, and a value for a range is a mean over photon energy.", "The 4f electrons of Dy are held in the core, so every transition from or to them is missing.", "The lowest plasmon is taken as the first energy at which ε₁ rises through zero with an ε₂ under 2, or under 5 if that zero is sharp. The strongest peak of energy loss can lie far higher. Over 8 eV ε₁ often grazes zero, so the plasmon can be many eV wide, and another zero could have counted. Its energy hasn't been tested against measurement.", "The remaining notes are on the crystal's structure and ground state.", "Dy is calculated as trivalent, with its 4f electrons held in the core, so their moment and levels are left out. Its PAW file is pslibrary's, regenerated with an added f projector that was set by agreement with VASP."], "values": {"unscreened_plasma_energy_of_free_electrons_eV": 4.94, "least_unscreened_plasma_energy_over_polarisations_eV": 4.18, "polarisation_of_plasmon_and_onset": "across c", "lowest_plasmon_eV": 12.39, "interband_onset_eV": null, "reflectance_percent": {"450 nm": 60, "550 nm": 58, "633 nm": 59, "650 nm": 59}, "permittivity_at_633_nm": {"ε1": -0.9, "ε2": 25}, "interband_ε2": {"0.5 eV": 33, "0.75 eV": 32, "1 eV": 30, "1.25 eV": 25, "1.5 eV": 26, "2 eV": 25, "3 eV": 13, "5 eV": 6.7}, "plasmonic_quality_−ε1/ε2_at_633_nm": 0.04, "colour_CIELAB": {"L*": 81, "a*": 0, "b*": -2, "C*": 2}, "sunlight_absorbed_by_an_opaque_piece_percent": 39, "daylight_through_a_10_nm_film_percent": 18, "width_of_hyperbolic_range_eV": 0.0, "absorption_of_a_small_sphere_in_water_um2_per_um3": {"400 to 700 nm": 14, "700 to 1350 nm": 5.0}, "mean_interband_ε2_from_800_to_2500_nm": 29}, "structure": {"cell": {"a": 4.623, "c": 7.429}, "sites": [["Dy", "1a", 0, 0, 0], ["Rh", "1b", 0, 0, 0.5], ["In", "1c", 0.5, 0.5, 0], ["In", "4i", 0, 0.5, 0.301]], "relaxed_in": "r²SCAN", "starting_structure": "a calculated one from the Materials Project"}, "ground_state": {"method": "r²SCAN", "program": "our DFT code", "energy_above_hull_meV_per_atom": 0, "magnetic_order_without_4f_moments": "none"}, "notes_on_the_results": {"notes": ["The free electrons' plasma energy is 4.94 eV (5.3 across c and 4.2 along c). The plasmon is given for light polarised across c, where the crystal conducts best. That polarisation's ε₁ first rises through zero at 1.40 eV, but with an ε₂ of 26 that is too damped to count as a plasmon. The lowest zero that is sharp, or has little loss, is the plasmon at 12.39 eV.", "For light polarised across c, the ε₂ of the transitions between bands is already over 1 at 0.3 eV, the lowest energy that is looked at, so no onset is given. A clear window, in which it stays under 1 just above the plasmon, is looked for only where the plasmon lies under 5 eV.", "At 633 nm, by axis, ε is −3.5 + 21i across c and 4.3 + 33i along c.", "The absorption of a small sphere of it in water has no strong, clear peak between 0.5 and 5 eV, but rises to 78 μm² per μm³ by 5 eV. The sphere's plasmon needs ε₁ near −3.5 and a small ε₂.", "From 1.41 eV to 2.20 eV, ε₁ is negative for one polarisation and positive for another, and that is the widest of several such stretches. But to count as hyperbolic it has to be larger in size than ε₂ in both, and no such range is 0.05 eV wide. Within that stretch it comes nearest at 1.90 eV, where ε is −3.7 + 22i across c and 6.0 + 34i along c."]}, "run_times": {"this_property": ["Our DFT code, r²SCAN single point with independent-particle optics (7 atoms, 384 k-points, 56 empty bands): 11 min on 4 vCPUs (AMD EPYC)."]}}